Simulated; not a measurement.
{"film": "Rh", "face": "Rh(100)", "precursor": "RhCp(CO)2", "co_reactants": ["H2"], "abbreviations": {"CpH": "cyclopentadiene, C5H6", "Cp": "cyclopentadienyl, C5H5"}, "about": "A calculated cycle of thermal atomic layer deposition (ALD), in growth on one face of the film itself, so it says nothing of nucleation on another material. Its values are calculated, and use a measurement only where they say so. The precursor and the process may never have been tried, and volatility wasn't calculated. * marks an adsorbed species, (g) a gas and (s) a solid. Formulas show which atoms are joined, and no multiple bonds.", "caveat": "In rev-vdW-DF2's tests of this slab with Cl, CO and an adatom, a finer k-mesh than the energies' moved an energy of adsorption by up to 0.01 eV (0.6%), a wider cell (where the site was the same) by 0.007 eV (0.4%), and more held layers by 0.02 eV (1.1%), where the percentages are of those energies' mean size.", "series": ["Thermal ALD on Rh(100) with H2, in which the metal's precursor changes", "Thermal ALD on Rh(100) from RhCp(CO)2, in which the co-reactant changes", "Thermal ALD from RhCp(CO)2 and H2, in which the film or its face changes"], "conditions": "RhCp(CO)2 at 10 Pa for 2 s, then H2 at 100 Pa for 10 s, each followed by 5 s in vacuum.", "method": {"slab": "The slab was cut from the crystal at rev-vdW-DF2's lattice (a = 3.811 Å), and is 7.6 Å thick, with its lowest 60% of atoms held. In rev-vdW-DF2 its surface energy is 14% above that of the lowest face that was tried, (111).", "dft": "Plane-wave PAW DFT in our DFT code. Each adsorbed fragment and each step was calculated alone on a slab about 11 to 14 Å wide. Learned potentials proposed poses and paths, and rev-vdW-DF2 gave the structures and the adsorbates' harmonic vibrations. r²SCAN+rVV10, optB88-vdW and RPBE are single points on those. optB88-vdW is close kin to rev-vdW-DF2, so their agreement shows little. RPBE has no dispersion, and can leave a molecule unbound on those structures, which acts as a false barrier to its landing, so its kinetics means little for bulky precursors.", "network": "The steps were listed by rule: the loss of each ligand, the scissions of small fragments, chosen transfers of H and of ligands, and the ways to volatile products. A step outside that list may be faster. A metal complex or silane that any of our cycles doses is taken only in the pose in which it lands, even where a step makes it on the face. Some have a form that is lower by 0.2 to about 2 eV, so such a step can be far too slow. A larger ligand breaks down only by the one or two routes that a rough search with the learned potential PET-MAD found easiest, and takes H in one order. That choice matters: for one Ru precursor, adding other cycles' carbon fragments cut the growth 7 to 600 times, and the precursor's own deposition thousands of times.", "rates": "Harmonic transition-state theory, on the adsorbates' own modes less a saddle's lowest, with those under 50 cm⁻¹ raised to that, and ideal gases with their full entropy. There's no tunnelling, and equivalent paths count once. Diffusion and a molecule's landing in its adsorbed state are assumed to have no barrier. An atom joins or leaves a solid, with no barrier, as a bare adatom. On a flat face a lone one usually lies well above the solid, so the last ligand may leave more easily at a real step or island. A metal atom can also do so with one of the face's O, as at a kink, and in a further run with one halogen. Either can give etching, which may or may not be real. Where DFT's layers of a compound film's own elements, or of Al or Zn, gather into islands, atoms also pass straight between those and the solids, which can speed etching as well as growth, though a step's values are a lone adatom's. Other atoms first have to leave theirs.", "simulation": "Our own mean-field rate equations, with 15 sites a nm² and nothing fitted to measurements, ran from the clean face for up to 100 cycles. Residues can go on building up for thousands, so even a growth that isn't marked as still changing may later fall, or stop. By-products never return, one with a metal, Si or B but no C or H leaves no faster than its vapour pressure in that functional allows (where it isn't also a reactant, and the calculated solids and 100 Pa of O2 can make it up; RPBE's is often many powers of ten above the others', and can give false etching), and the face keeps its structure. In a cycle, residues stay on top and block the face, and a solid that their chemical potentials favour is only noted. The precursor was also run by itself, on the steps that all its cycles on this face share, and once more with its metal's carbides, nitrides, oxides and phosphides free to grow and one atomic layer of the film within reach. Any carbon of its own can also become graphite, with no barrier, in a third such run, and in no other. In those three its own O, and its N except on a nitride, are crowded as its other fragments are. No other solid has a surface of its own, so the model can miss the growth of an oxide that ends a real window. The cycles ended sooner only where they repeated exactly, or were very slow to integrate. Any others are marked as still changing if their deposit varied by over 5% plus 0.005 atoms a nm² in the last 30, unless they swing. A swing's mean can depend on the time steps. Bare foreign adatoms that are under 1e-20 a site name no solid, unless the face also holds islands of them, or bare carbon chains.", "crowding": "A fragment's binding weakens as in DFT's layers of it, or of one with the same two or more atoms other than H, and steeply beyond the densest, which a small cell can make too sharp for a large ligand. Any other, and NH3, is raised by the layer's spreading pressure times its van der Waals footprint, and if it's volatile by at most its binding. Any attraction in DFT's layers is left out, unless single atoms gather into islands. A gas with a calculated vapour pressure counts as volatile above 1e-4 Pa, a sharp switch that can itself start or stop the growth. Only this cycle's own layers lend their curves, so another cycle on this face may crowd the same fragment differently. A molecule that may lie on top of the layer takes almost no room, so one that evaporates slowly can pile up past a layer. A metal complex's saddle is raised as its reactants are, and any other by the mean of its two sides. There are no hydrogen bonds between unlike species, so NH3 and H2O are hindered too much. In 5678 of our rev-vdW-DF2 calculations of a fragment or a saddle in a layer of another, made after this rule was chosen, the mean rise was 0.52 eV, and 0.80 eV by this rule, whose mean error was 0.50 eV (77% of the rises' mean size). 40% of those layers were of O, CO, Cl or F, and 75% on pure metals. A full layer can jam, since a step's products need their whole size in it, which can give a false lack of growth. Growth can be very sensitive to those sizes: making one residue 7% smaller cut one cycle's a hundredfold, and giving fragments that differ only in H their own sizes, in place of one, moved some onsets by over 200 K, in several functionals alike. The model also assumes that H crowds only H, that bare metal atoms crowd only each other, that a co-reactant's own O, N, halogen, Si, B, Al or Zn species crowd only each other (but for O beside a halide or oxide precursor), and that all the rest crowd each other. In DFT's layers those groups do crowd each other. The assumption stands in for a real layer's defects and for reactions on top of it, so the groups' amounts can add up to more than a real face holds. One further run has a single group. Where a layer was calculated in two cells, and its lone fragment binds more strongly in the wider one than in the narrower, that gain is left out, as is any smaller repulsion."}, "checks_against_measurements": ["This model missed our pass mark against published processes (70% of each outcome right, and temperatures within 50 K, better than guessing their median and 75% in order). So did an earlier version, whose cases guided its changes. It ran at its own doses, on flat faces, and is fitted to no case, but wasn't built blind to any. Growth counted, self-limited or not, at any temperature that the paper tried, unless one foreign solid stayed favoured. The figures are rev-vdW-DF2's. Its new cases are too few for a pass. Of 6 processes that grew the metal, it grew it in 3, but all of those are just old cases with one more dose. In 6 that grew an oxide or a nitride, it grew no metal, but nothing else either. For 7 precursors, its temperatures of decomposition were a mean 219 K from the published ones (42% of the absolute temperature; +162 K with its sign), or 120 K (23%; +40 K) if their carbon can become graphite, against 85 K for guessing their median. Many of the published ones are only upper bounds, and one is disputed. On the old cases, which are no test of the changes, it grew the metal in 19 of the 24 that did (RPBE in 4, and rev-vdW-DF2 in 2 if every adsorbate crowds every other), and wrongly in 3 of the 11 that didn't. It was off by 78 K (16%; +58 K) in 18 lowest reported temperatures of growth, against 47 K for guessing, and by 267 K (50%; +255 K) in 8 of decomposition, or 126 K (24%; +37 K) with graphite, against 86 K. Temperatures outside 50 to 650 °C count as those ends, and without graphite 9 of the 15 precursors didn't decompose below 650 °C. Most of the processes that grew the metal burn the ligands of Ru, Rh or Ir, and none confirms the model's growth from a chloride, or of a silicide or an aluminide.", "The model also missed our pass mark on published processes for Co, Cu, Ni, Pt, W and four nitrides, with no silicide or aluminide among them. They were listed beforehand, but the model was then changed after runs on closely related cycles, and a few weren't calculated. In rev-vdW-DF2 it grew the metal in 13 of 15 that did (7 if every adsorbate crowds every other, and 4 in RPBE), though two of those were only a Cu precursor's own decomposition. The count stayed at 13 until more of nitrogen's steps were added, which made it 14, but that came after these results had been seen, so the gain is no test. It grew the metal in just 2 of 12 more that had been set aside as poorer tests. It grew a conducting nitride in 2 of 10 that did, and only from 450 °C. Of 28 that gave an oxide, another nitride or nothing, it wrongly grew the conductor in 11 (4 with that crowding), and nothing in 14. With O₂ or O₃ as the only co-reactant, all 12 processes of Co, Cu, Ni and W really gave oxides, but it gave the metal in 7. It was off by a mean 122 K (23% of the absolute temperature; +89 K with its sign) in 11 lowest reported temperatures of growth, most of all on the nitrides, against 79 K for guessing their median. In 11 temperatures of decomposition, many only bounds and none on Cu or Ni, it was off by 264 K (51%; +264 K), or 135 K (26%; +84 K) with graphite, against 66 K. Those figures count as 650 °C the 2 that didn't grow below that, and the 7 that didn't decompose (1 with graphite).", "Against the tabulated enthalpies of 26 whole reactions of 12 precursors (halides, carbonyls and RuO₄), for each molecule of precursor, the mean absolute error was 1.57 eV (47% of the mean size) in rev-vdW-DF2, 1.59 (47%) in r²SCAN+rVV10, 1.94 (57%) in optB88-vdW and 1.76 (52%) in RPBE. Every one was too far uphill in every method, so the methods' spread doesn't show this error. VASP repeated three of them in all but RPBE, and was a further 0.05 to 0.36 eV uphill (2% to 13% of the error). In rev-vdW-DF2, 93 differences between them of over 0.3 eV (5.1 on average) were 15% off, and 95% had the right sign. So rev-vdW-DF2 missed our pass mark (0.5 eV and 15%). For 3 that burn two precursors' ligands, the mean absolute error was 5.53 eV (8.9% of the mean size) in rev-vdW-DF2, 4.46 (7.1%) in r²SCAN+rVV10, 5.67 (9.1%) in optB88-vdW and 4.88 (7.8%) in RPBE. So rev-vdW-DF2 missed our pass mark (the same).", "Against 15 barriers of small molecules on Ru, Rh, Ir and NiAl, derived from measurements (three are those of functionals that match molecular beams, one of them RPBE), the mean absolute error was 0.41 eV (46% of the mean size) in rev-vdW-DF2, 0.50 (55%) in r²SCAN+rVV10, 0.35 (39%) in optB88-vdW and 0.16 (18%) in RPBE. On average rev-vdW-DF2 put the 7 from the gas 0.56 eV (77%) too low, the 5 splittings on the surface 0.29 eV (31%) too low and the 3 recombinations 0.28 eV (22%) too high. In rev-vdW-DF2, 29 differences between them of over 0.2 eV (0.87 on average) were 58% off, and 86% had the right sign. So rev-vdW-DF2 missed our pass mark (0.2 eV and 25%, with differences under 50% off and 85% right in sign). RPBE met it. Trends between faces are barely tested. No measured case had a halogen, a precursor or a large ligand, or was on Mo or a silicide.", "Against 9 binding energies of H, O and small molecules on Ru, Rh and Ir, derived from measurements, the mean absolute error was 0.33 eV (29% of the mean size) in rev-vdW-DF2, 0.49 (43%) in r²SCAN+rVV10, 0.33 (29%) in optB88-vdW and 0.29 (25%) in RPBE. In rev-vdW-DF2, all of them were too strong. RPBE's error is mostly that of NH₃ and two alkanes, which it binds too weakly or not at all. In rev-vdW-DF2, 7 differences between them of over 0.2 eV (0.61 on average) were 25% off, and 100% had the right sign. So rev-vdW-DF2 missed our pass mark (0.2 eV and 25%, with differences under 50% off and 85% right in sign). Trends between faces are barely tested. No measured case had a halogen, a precursor or a large ligand, or was on Mo or a compound."], "this_network": {"fragments": 79, "steps": {"with a saddle": 109, "with no saddle on their lowest proposed path": 1, "with an estimated top": 1}, "layers": 12}, "how_steps_are_given": "Each functional's list is the reaction energy and the barrier (electronic, in eV), and log10 of the rate constant per second at 200, 300 and 400 °C. All are for the bare face, and count from reactants that lie apart, so crowding changes them. A rate is the constant times each reactant's coverage, and a landing's is for one site at its dose's pressure. The bonds and the prefactor are rev-vdW-DF2's, and the prefactor goes with the electronic barrier at 300 °C. The lists of fastest steps rank only scissions, chosen transfers and desorption, and not additions or most other reverse steps, which may be faster.", "cycle": {"simulation": "rev-vdW-DF2's at 350 °C", "outcome": "self-limited growth", "its last cycle's balance for each Rh atom, to two figures, without traces but with side reactions, which an endless supply of gas can make huge": "RhCp(CO)2(g) + 5.1 H2(g) → Rh(s) + 0.25 CpH(g) + 0.3 C2H4(g) + 2 CO(g) + 3.1 CH4(g)", "route": "One closed route along that cycle's net flows, for one unit of Rh. Others run beside it, so its net reaction needn't be the balance.", "net": {"reaction": "RhCp(CO)2(g) + 15/2 H2(g) → Rh(s) + 2 CO(g) + 5 CH4(g)", "electronic energy, and free energy at 200, 300 and 400 °C with each gas at 1 bar, in eV": {"rev-vdW-DF2": [-4.65, -3.1, -2.99, -2.86], "r²SCAN+rVV10": [-5.3, -3.74, -3.64, -3.51], "optB88-vdW": [-4.71, -3.15, -3.05, -2.91], "RPBE": [-5.15, -3.6, -3.49, -3.36]}, "agreement": "The functionals agree on the sign at 300 °C, where they differ by up to 0.65 eV, or 20% of its mean size.", "by_other_methods": {"about": "Enthalpy at 298 K, partly from measurement. The gases and the solid's free atoms are in each method, in Gaussians, with rev-vdW-DF2's vibrations. The atoms condense by their elements' measured enthalpies of sublimation (CRC Handbook, 2000), and a compound forms from its elements in rev-vdW-DF2. It has no spin–orbit coupling, whose lowering of a heavy atom would put deposition further downhill. No rate or simulation uses it. Against the tabulated enthalpies of 12 reductions of gaseous halides and oxides by H₂, the mean absolute error was 0.46 eV (20% of the mean size) in ωB97M-V, 0.55 (23%) in ωB97M(2) and 0.35 (15%) in CCSD(T). So ωB97M-V missed our pass mark (0.5 eV and 15%). On the 26 reactions by which the slabs' methods were checked, the mean absolute error was 0.72 eV (21% of the mean size) in ωB97M-V, 0.85 (25%) in ωB97M(2) and 0.32 (9.4%) in CCSD(T). On the 3 that burn ligands, the mean absolute error was 1.68 eV (2.7% of the mean size) in ωB97M-V, 1.68 (2.7%) in ωB97M(2) and 0.32 (2.1%) in CCSD(T) (on the 1 that gave a value). No scored case had Rh or Ir.", "enthalpy_at_25_°C_eV": {"CCSD(T)": -4.6, "ωB97M-V": -5.24, "ωB97M(2)": -4.49}}}, "doses": [{"dose": "RhCp(CO)2", "sum": "RhCp(CO)2(g) → Rh(s) + CHCCHC* + 2 CO(g) + 3/2 H2(g) + C*", "steps": [{"step": "RhCp(CO)2(g) → RhCp(CO)2*", "rev-vdW-DF2": [-4.12, 0.0, 3.7, 3.7, 3.7], "r²SCAN+rVV10": [-4.75, 0.0, 3.7, 3.7, 3.7], "optB88-vdW": [-3.96, 0.0, 3.7, 3.7, 3.7], "RPBE": [-1.67, 0.0, 3.7, 3.7, 3.7]}, {"step": "RhCp(CO)2* → Rh(CO)2* + (Cp)*", "rev-vdW-DF2": [-0.82, 10.1, 10.6, 11.0], "r²SCAN+rVV10": [-0.84, 0.31, 9.7, 10.3, 10.8], "optB88-vdW": [-0.89, 0.16, 11.3, 11.6, 11.9], "RPBE": [-1.09, 0.03, 12.6, 12.7, 12.8], "bonds_at_the_saddle": "Rh–C 2.49 Å", "log10_prefactor": 13.0}, {"step": "(Cp)* → CHCHCHCHCH*", "rev-vdW-DF2": [0.54, 1.02, 2.1, 3.9, 5.2], "r²SCAN+rVV10": [0.43, 1.01, 2.1, 3.9, 5.2], "optB88-vdW": [0.61, 1.06, 1.7, 3.6, 4.9], "RPBE": [0.67, 1.07, 1.6, 3.5, 4.8], "bonds_at_the_saddle": "C–C 2.03 Å", "log10_prefactor": 12.8}, {"step": "CHCHCHCHCH* → CHCHCCHCH* + H*", "rev-vdW-DF2": [-0.42, 0.14, 12.4, 12.6, 12.7], "r²SCAN+rVV10": [-0.47, 0.14, 12.5, 12.6, 12.7], "optB88-vdW": [-0.42, 0.17, 12.1, 12.3, 12.5], "RPBE": [-0.39, 0.18, 12.0, 12.2, 12.4], "bonds_at_the_saddle": "C–H 1.53 Å", "log10_prefactor": 13.8}, {"step": "CHCHCCHCH* → CHCHCCHC* + H*", "rev-vdW-DF2": [0.38, 0.99, 3.9, 5.5, 6.7], "r²SCAN+rVV10": [0.3, 0.96, 4.2, 5.8, 6.9], "optB88-vdW": [0.46, 1.07, 3.0, 4.8, 6.1], "RPBE": [0.43, 1.03, 3.4, 5.2, 6.4], "bonds_at_the_saddle": "C–H 1.59 Å", "log10_prefactor": 14.2}, {"step": "CHCHCCHC* → CHCCHC* + CH*", "rev-vdW-DF2": [-0.61, 0.96, 4.0, 5.7, 6.8], "r²SCAN+rVV10": [-0.67, 1.0, 3.6, 5.3, 6.5], "optB88-vdW": [-0.46, 1.14, 2.1, 4.1, 5.5], "RPBE": [-0.57, 1.03, 3.3, 5.1, 6.3], "bonds_at_the_saddle": "C–C 1.71 Å", "log10_prefactor": 14.1}, {"step": "Rh(CO)2* → Rh(CO)* + CO*", "rev-vdW-DF2": [0.14, 0.18, 10.3, 10.6, 10.8], "r²SCAN+rVV10": [0.11, 0.11, 11.1, 11.3, 11.4], "optB88-vdW": [0.18, 0.22, 9.9, 10.2, 10.5], "RPBE": [0.23, 0.35, 8.6, 9.2, 9.6], "bonds_at_the_saddle": "Rh–O 3.03 Å", "log10_prefactor": 12.2}, {"step": "Rh(CO)* → Rh* + CO*", "rev-vdW-DF2": [-0.11, 0.23, 10.5, 11.0, 11.3], "r²SCAN+rVV10": [-0.09, 0.24, 10.4, 10.9, 11.2], "optB88-vdW": [-0.16, 0.17, 11.1, 11.5, 11.7], "RPBE": [-0.18, 0.12, 11.7, 11.9, 12.1], "bonds_at_the_saddle": "Rh–C 2.56 Å", "log10_prefactor": 13.0}, {"step": "CO* → CO(g)", "times": "2", "rev-vdW-DF2": [2.12, 2.12, -6.1, -2.3, 0.3], "r²SCAN+rVV10": [2.33, 2.33, -8.4, -4.2, -1.3], "optB88-vdW": [2.06, 2.06, -5.5, -1.8, 0.7], "RPBE": [1.66, 1.66, -1.3, 1.7, 3.7], "log10_prefactor": 16.3}, {"step": "CH* → C* + H*", "rev-vdW-DF2": [-0.2, 0.64, 7.6, 8.6, 9.3], "r²SCAN+rVV10": [-0.31, 0.61, 8.0, 9.0, 9.6], "optB88-vdW": [-0.14, 0.74, 6.7, 7.8, 8.7], "RPBE": [-0.11, 0.73, 6.7, 7.9, 8.7], "bonds_at_the_saddle": "C–H 1.39 Å", "log10_prefactor": 14.3}, {"step": "2 H* → H2*, with no saddle by assumption", "times": "3/2", "note": "Many starts of H2* fell apart as they relaxed on the learned potential PET-MAD, so the simulation lets it split and rejoin with no saddle, beside any path that has one. DFT didn't test that.", "reaction_energy_eV": {"rev-vdW-DF2": 0.99, "r²SCAN+rVV10": 1.2, "optB88-vdW": 0.89, "RPBE": 0.8}}, {"step": "H2* → H2(g)", "times": "3/2", "rev-vdW-DF2": [0.05, 0.05, 11.3, 11.2, 11.2], "r²SCAN+rVV10": [0.08, 0.08, 11.0, 11.0, 11.0], "optB88-vdW": [0.07, 0.07, 11.1, 11.1, 11.1], "RPBE": [-0.05, 0.0, 12.4, 12.1, 11.9], "log10_prefactor": 11.7}, {"step": "Rh* → Rh(s)", "reaction_energy_eV": {"rev-vdW-DF2": -0.83, "r²SCAN+rVV10": -0.84, "optB88-vdW": -0.76, "RPBE": -0.67}}]}, {"dose": "H2", "sum": "CHCCHC* + 9 H2(g) + C* → 5 CH4(g)", "steps": [{"step": "CHCCHC* → CHCCH* + C*", "rev-vdW-DF2": [-0.34, 0.83, 4.8, 6.3, 7.3], "r²SCAN+rVV10": [-0.46, 0.79, 5.1, 6.6, 7.6], "optB88-vdW": [-0.3, 0.9, 4.0, 5.6, 6.8], "RPBE": [-0.29, 0.9, 4.0, 5.6, 6.8], "bonds_at_the_saddle": "C–C 1.89 Å", "log10_prefactor": 13.5}, {"step": "CHCCH* → CHC* + CH*", "rev-vdW-DF2": [-0.73, 0.86, 4.3, 5.8, 6.9], "r²SCAN+rVV10": [-0.85, 0.86, 4.3, 5.8, 6.9], "optB88-vdW": [-0.63, 0.95, 3.4, 5.1, 6.3], "RPBE": [-0.68, 0.93, 3.6, 5.2, 6.4], "bonds_at_the_saddle": "C–C 1.79 Å", "log10_prefactor": 13.4}, {"step": "H2(g) → H2*", "times": "9", "rev-vdW-DF2": [-0.05, 0.0, 5.8, 5.7, 5.7], "r²SCAN+rVV10": [-0.08, 0.0, 5.8, 5.7, 5.7], "optB88-vdW": [-0.07, 0.0, 5.8, 5.7, 5.7], "RPBE": [0.05, 0.05, 5.8, 5.7, 5.7]}, {"step": "CHC* → CH* + C*", "rev-vdW-DF2": [-0.84, 1.13, 1.2, 3.2, 4.6], "r²SCAN+rVV10": [-0.97, 1.11, 1.4, 3.4, 4.8], "optB88-vdW": [-0.72, 1.21, 0.3, 2.5, 4.0], "RPBE": [-0.74, 1.21, 0.4, 2.5, 4.1], "bonds_at_the_saddle": "C–C 1.92 Å", "log10_prefactor": 13.1}, {"step": "H2* → 2 H*, with no saddle by assumption", "times": "9", "note": "Many starts of H2* fell apart as they relaxed on the learned potential PET-MAD, so the simulation lets it split and rejoin with no saddle, beside any path that has one. DFT didn't test that.", "reaction_energy_eV": {"rev-vdW-DF2": -0.99, "r²SCAN+rVV10": -1.2, "optB88-vdW": -0.89, "RPBE": -0.8}}, {"step": "C* + H* → CH*", "times": "3", "rev-vdW-DF2": [0.2, 0.85, 4.3, 5.8, 6.9], "r²SCAN+rVV10": [0.31, 0.92, 3.6, 5.2, 6.4], "optB88-vdW": [0.14, 0.87, 4.0, 5.6, 6.7], "RPBE": [0.11, 0.84, 4.4, 5.9, 7.0], "bonds_at_the_saddle": "C–H 1.39 Å", "log10_prefactor": 13.3}, {"step": "CH* + H* → CH2*", "times": "5", "rev-vdW-DF2": [0.77, 0.79, 4.3, 5.9, 7.0], "r²SCAN+rVV10": [0.81, 0.84, 3.8, 5.5, 6.7], "optB88-vdW": [0.76, 0.81, 4.3, 5.8, 6.9], "RPBE": [0.74, 0.77, 4.6, 6.1, 7.2], "bonds_at_the_saddle": "C–H 1.42 Å", "log10_prefactor": 12.8}, {"step": "CH2* + H* → CH3*", "times": "5", "rev-vdW-DF2": [0.22, 0.56, 6.2, 7.5, 8.3], "r²SCAN+rVV10": [0.33, 0.67, 5.1, 6.5, 7.5], "optB88-vdW": [0.08, 0.45, 7.4, 8.4, 9.2], "RPBE": [0.04, 0.42, 7.6, 8.6, 9.3], "bonds_at_the_saddle": "C–H 1.66 Å", "log10_prefactor": 12.4}, {"step": "CH3* + H* → CH4*", "times": "5", "rev-vdW-DF2": [0.12, 0.59, 7.1, 8.3, 9.2], "r²SCAN+rVV10": [0.69, 6.1, 7.5, 8.4], "optB88-vdW": [0.0, 0.57, 7.4, 8.5, 9.3], "RPBE": [-0.28, 0.46, 8.5, 9.4, 10.1], "bonds_at_the_saddle": "C–H 1.53 Å", "log10_prefactor": 13.5}, {"step": "CH4* → CH4(g)", "times": "5", "rev-vdW-DF2": [0.15, 0.15, 11.0, 11.2, 11.2], "r²SCAN+rVV10": [0.22, 0.22, 10.3, 10.6, 10.7], "optB88-vdW": [0.2, 0.2, 10.6, 10.8, 10.9], "RPBE": [-0.13, 0.0, 13.0, 13.1, 13.1], "log10_prefactor": 12.5}]}]}, "competing_reactions": {"fastest_steps_of_each_reactant_and_ligand": {"RhCp(CO)2*": [{"step": "RhCp(CO)2* → RhCp(CO)* + CO*", "rev-vdW-DF2": [-0.39, 0.14, 11.5, 11.7, 11.9], "r²SCAN+rVV10": [-0.48, 0.13, 11.5, 11.8, 11.9], "optB88-vdW": [-0.39, 0.14, 11.4, 11.7, 11.9], "RPBE": [-0.35, 0.15, 11.4, 11.7, 11.9], "bonds_at_the_saddle": "Rh–C 2.53 Å", "log10_prefactor": 13.0}, {"step": "RhCp(CO)2* → Rh(CO)2* + (Cp)*", "values": "as above"}, {"step": "RhCp(CO)2* → Rh(cyclo[CCHCHCHCH])(CO)2* + H*", "rev-vdW-DF2": [-0.58, 0.5, 9.0, 9.7, 10.3], "r²SCAN+rVV10": [-0.66, 0.47, 9.2, 9.9, 10.5], "optB88-vdW": [-0.58, 0.53, 8.6, 9.4, 10.0], "RPBE": [-0.64, 0.37, 10.3, 10.8, 11.2], "bonds_at_the_saddle": "C–H 1.54 Å", "log10_prefactor": 14.1}, {"step": "RhCp(CO)2* → RhCp(CO)2(g)", "rev-vdW-DF2": [4.12, 4.12, -25.5, -17.8, -12.4], "r²SCAN+rVV10": [4.75, 4.75, -32.2, -23.3, -17.1], "optB88-vdW": [3.96, 3.96, -23.8, -16.4, -11.2], "RPBE": [1.67, 1.67, 0.6, 3.8, 6.0], "log10_prefactor": 18.4}], "H2*": [{"step": "H2* → 2 H*", "note": "Its lowest proposed path had no saddle. Any further barrier is the height of a pose on that path over the lowest one.", "rev-vdW-DF2": [-0.99, 0.01, 12.6, 12.7, 12.8], "r²SCAN+rVV10": [-1.2, 0.03, 12.4, 12.5, 12.6], "optB88-vdW": [-0.89, 0.01, 12.6, 12.7, 12.8], "RPBE": [-0.8, 0.0, 13.0, 13.1, 13.1], "log10_prefactor": 12.8}, {"step": "H2* → H2(g)", "values": "as above"}], "(Cp)*": [{"step": "(Cp)* → CHCHCHCHCH*", "values": "as above"}, {"step": "(Cp)* → cyclo[CCHCHCHCH]* + H*", "rev-vdW-DF2": [0.83, 1.32, 0.3, 2.5, 4.1], "r²SCAN+rVV10": [0.79, 1.3, 0.5, 2.7, 4.2], "optB88-vdW": [0.85, 1.41, -0.7, 1.7, 3.4], "RPBE": [0.87, 1.39, -0.4, 1.9, 3.6], "bonds_at_the_saddle": "C–H 1.68 Å", "log10_prefactor": 14.1}], "CO*": [{"step": "CO* → CO(g)", "values": "as above"}, {"step": "CO* → C* + O*", "rev-vdW-DF2": [0.24, 2.0, -8.6, -5.0, -2.5], "r²SCAN+rVV10": [0.05, 2.01, -8.7, -5.1, -2.5], "optB88-vdW": [0.37, 2.13, -10.0, -6.1, -3.4], "RPBE": [0.64, 2.31, -11.9, -7.7, -4.8], "bonds_at_the_saddle": "C–O 1.87 Å", "log10_prefactor": 12.6}]}, "the_precursor_alone": {"about": "One dose and purge of the precursor on the clean face at 400 °C, in rev-vdW-DF2's simulation.", "gases_given_off_less_taken_up_per_nm2": {"CO(g)": 6.7, "H2(g)": 5.1, "RhCp(CO)2(g)": -3.3, "CpH(g)": 0.16}, "left_on_each_nm2": {"C*": 5.0, "CCHCHC*": 1.4, "CHCCHC*": 1.3}, "one_of_its_routes": "RhCp(CO)2(g) → Rh(s) + CHCCHC* + 2 CO(g) + 3/2 H2(g) + C*", "steps": [{"step": "RhCp(CO)2(g) → RhCp(CO)2*", "values": "as above"}, {"step": "RhCp(CO)2* → RhCp(CO)* + CO*", "values": "as above"}, {"step": "RhCp(CO)* → Rh(Cp)* + CO*", "rev-vdW-DF2": [0.03, 0.08, 11.9, 12.1, 12.2], "r²SCAN+rVV10": [0.18, 0.18, 11.4, 11.7, 11.9], "optB88-vdW": [-0.09, 0.05, 12.2, 12.3, 12.4], "RPBE": [-0.85, 0.0, 12.7, 12.7, 12.8], "bonds_at_the_saddle": "Rh–O 2.84 Å", "log10_prefactor": 12.8}, {"step": "Rh(Cp)* → Rh* + (Cp)*", "rev-vdW-DF2": [-0.43, 0.63, 5.9, 6.9, 7.6], "r²SCAN+rVV10": [-0.52, 0.53, 6.9, 7.7, 8.3], "optB88-vdW": [-0.39, 0.69, 5.3, 6.4, 7.2], "RPBE": [0.15, 1.29, -1.1, 1.1, 2.7], "bonds_at_the_saddle": "Rh–C 3.10 Å", "log10_prefactor": 12.4}, {"step": "(Cp)* → CHCHCHCHCH*", "values": "as above"}, {"step": "CHCHCHCHCH* → CHCHCCHCH* + H*", "values": "as above"}, {"step": "CHCHCCHCH* → CHCHCCHC* + H*", "values": "as above"}, {"step": "CHCHCCHC* → CHCCHC* + CH*", "values": "as above"}, {"step": "CO* → CO(g)", "times": "2", "values": "as above"}, {"step": "CH* → C* + H*", "values": "as above"}, {"step": "2 H* → H2*, with no saddle by assumption", "times": "3/2", "values": "as above"}, {"step": "H2* → H2(g)", "times": "3/2", "values": "as above"}, {"step": "Rh* → Rh(s)", "values": "as above"}]}, "by_thermodynamics": {"about": "Each reactant's most favourable overall reaction by itself or with the film, whatever its rate, among the calculated solids and this network's gases, by rev-vdW-DF2's free energy at 300 °C.", "RhCp(CO)2": {"reaction": "RhCp(CO)2(g) → Rh(s) + 19/4 C(s) + CO2(g) + 5/4 CH4(g)", "electronic energy, and free energy at 200, 300 and 400 °C with each gas at 1 bar, in eV": {"rev-vdW-DF2": [-3.49, -3.92, -4.01, -4.08], "r²SCAN+rVV10": [-3.61, -4.04, -4.12, -4.2], "optB88-vdW": [-3.52, -3.95, -4.04, -4.11], "RPBE": [-2.49, -2.91, -3.0, -3.07]}, "agreement": "The functionals agree on the sign at 300 °C, where they differ by up to 1.12 eV, or 30% of its mean size."}, "H2": "none"}, "decomposition_in_the_gas": {"method": "Single points in Gaussian bases in our DFT code, on PBE0-D3(BJ) structures, for the single steps that a search with the learned potential OrbMol-v2 found likeliest. Saddles have transition-state theory's rates, and bonds that break without one a ceiling, from rejoining at every collision. The rates are for 10 Pa of the vapour in 100 Pa of N2, and are forward ones alone, so less is lost where the products rejoin. Surfaces, chains and routes of several steps aren't counted, and can be far faster. Against 5 measured rates of silanes' and aluminium alkyls' eliminations at high pressure, the rates were off by a mean factor of 18.1 in ωB97M-V, 19.8 in PBE0-D3(BJ) and 86.0 in r²SCAN-D4. As free-energy barriers, in ωB97M-V, 8 differences between them of over 0.2 eV (0.68 on average) were 29% off, and 100% had the right sign. So ωB97M-V missed our pass mark (tenfold, with differences under 50% off and 85% right in sign). No transition metal's rate was checked, nor the slowing at low pressure. These rates aren't in the simulation.", "RhCp(CO)2": {"fastest_at_400_°C": "RhCp(CO)2 → RhCp(CO) + CO", "log10 of a ceiling on the calculated channels' forward rate per second at 200, 300 and 400 °C": {"ωB97M-V": [-5.1, -1.1, 1.8], "PBE0-D3(BJ)": [-8.3, -3.7, -0.5], "r²SCAN-D4": [-9.8, -5.0, -1.6], "ωB97M(2)": [-7.9, -3.4, -0.2], "CCSD(T)": [-7.0, -2.6, 0.5]}}, "H2": {"fastest_at_400_°C": "H2 → 2 H", "log10 of a ceiling on the calculated channels' forward rate per second at 200, 300 and 400 °C": {"ωB97M-V": [-39.8, -31.6, -25.8], "PBE0-D3(BJ)": [-38.0, -30.1, -24.5], "r²SCAN-D4": [-39.4, -31.3, -25.6], "ωB97M(2)": [-39.8, -31.6, -25.8], "CCSD(T)": [-40.2, -31.9, -26.1]}}}}, "simulated_growth": {"about": "Simulated every 25 °C. Growth is the metal's atoms a nm² in the last cycle, and counts from 0.15. It's unlimited, as in chemical vapour deposition, if it's over 30 or if a dose of the precursor by itself still deposits over a quarter as much after 200 to 1,900 s of it, on the shared steps, which lack any traps or routes that this cycle's add. That deposit may then still be changing, by tenfold or more. What one reactant deposits otherwise is named at about that share, and etching is a net loss of the metal. Such rates assume an endless supply of gas. Self-limited growth needn't be saturated, since the cycle may clear the residues that stop a reactant by itself. A window is where growth is self-limited, the metal's share of the deposit is within 9 at.% of the film's, the precursor doesn't go on depositing with its residues, and no foreign solid is named. One is named only if it's favoured at the end of every dose (in unlimited growth, of the precursor's), among the elements and the incomplete set of compounds, nearly all binary, that were calculated. The face also has to hold over one atom a nm² of each of its foreign elements, even if only in whole ligands, so a solid may be favoured within a window too. Of several, the one that gains most for each of its atoms is named, though another may be more stable. All four functionals put every checked deposition from a halide, a carbonyl or RuO4 too far uphill, by about half of its enthalpy's mean size, so a lack of growth, or etching, may be false even where they agree.", "doubt": "As the precursor lands, a ligand already lets go of much of its hold on the metal, so its binding includes that, and its first barriers aren't those of the whole molecule. Whether a search finds such a form is partly chance, and can make similar precursors' binding differ by over 2 eV. The precursor's carbon has no sink in the model's main runs, so any that stays shuts the face, and limits the growth by assumption. A lack of deposition by the precursor alone, or a window's upper end, is therefore no sign that it's stable. In the other limit, if its carbon can also become graphite with no barrier, which may be too easy, the precursor alone first goes on depositing at 250 °C in rev-vdW-DF2. Only bare C atoms and chains become graphite, so any other fragments can jam the face, and delay that by over 100 K. Whether rev-vdW-DF2 has a window rests on which adsorbates are assumed to crowd each other.", "rev-vdW-DF2": {"outcomes": {"50 °C": "no growth of Rh, with solid C favoured", "75 °C": "no growth of Rh", "100 °C": "self-limited growth", "125 to 150 °C": "no growth of Rh, with solid C favoured", "175 °C": "self-limited growth", "200 to 300 °C": "self-limited growth, with solid C favoured", "325 to 650 °C": "self-limited growth"}, "°C": [100, 150, 200, 250, 300, 350, 400], "Rh in a cycle": [0.26, 0, 0.36, 1.9, 1.9, 1.8, 1.7], "Rh from the precursor alone, with no sink for its carbon": [0, 0, 0, 0, 0, 0, 0], "Rh from the precursor alone, if its residues can form solids, and its carbon graphite, with no barrier": [0, 0.027, 0.024, 2.4, 43, 60, 72], "still_changing_in_the_last_cycle": "100 to 150 °C", "earlier_cycles_that_did_grow_where_the_last_doesn't,_if_ten_or_more": {"125 °C": 25, "150 °C": 18}, "C left in broken ligands by its first dose": [7.2, 17, 17, 17, 17, 16, 16], "at_75_°C_where_the_cycles_give_no_growth": {"left_on_each_nm2": {"CO*": 9.8, "H*": 2.1, "CCHCHCHC*": 0.086, "(Cp)*": 0.068}, "most_limiting_step": "CO* → CO(g), in the dose and purge of RhCp(CO)2. Its barrier on the bare face is 2.12 eV. Made ten times faster both ways, it raises the growth a few cycles later from 0.095 to 0.58, the most of 11 tried that pile up no residue. Over the last 20 of 200 more cycles the mean growth is 0.56 with that haste, and 0.095 without."}}, "r²SCAN+rVV10": {"outcomes": {"50 to 100 °C": "no growth of Rh", "125 to 150 °C": "self-limited growth", "175 °C": "no growth of Rh, with solid C favoured", "200 °C": "no growth of Rh", "225 to 650 °C": "self-limited growth"}, "°C": [100, 150, 200, 250, 300, 350, 400], "Rh in a cycle": [0.14, 0.55, 0.11, 1.8, 2.3, 2.3, 2.1], "Rh from the precursor alone, with no sink for its carbon": [0.026, 0, 0, 0, 0, 0, 0], "Rh from the precursor alone, if its residues can form solids, and its carbon graphite, with no barrier": [0.015, 0.014, 0.025, 0.023, 14, 34, 40], "still_changing_in_the_last_cycle": "125 to 150 °C", "earlier_cycles_that_did_grow_where_the_last_doesn't,_if_ten_or_more": {"100 °C": 11, "175 °C": 27, "200 °C": 22}, "C left in broken ligands by its first dose": [7.2, 11, 16, 17, 17, 16, 16], "at_100_°C_where_the_cycles_give_no_growth": {"left_on_each_nm2": {"CO*": 9.8, "H*": 9.0, "CCHCHCHC*": 0.17}, "most_limiting_step": "CO* → CO(g), in the dose and purge of RhCp(CO)2. Its barrier on the bare face is 2.33 eV. Made ten times faster both ways, it raises the growth a few cycles later from 0.14 to 0.47, the most of 10 tried that pile up no residue. Over the last 20 of 200 more cycles the mean growth is 0.47 with that haste, and 0.14 without."}}, "optB88-vdW": {"outcomes": {"50 °C": "no growth of Rh", "75 °C": "self-limited growth", "100 to 125 °C": "no growth of Rh", "150 °C": "self-limited growth", "175 to 650 °C": "self-limited growth, with solid C favoured"}, "°C": [100, 150, 200, 250, 300, 350, 400], "Rh in a cycle": [0.0089, 0.15, 1.1, 2.4, 2.3, 2.1, 1.9], "Rh from the precursor alone, with no sink for its carbon": [0, 0, 0, 0, 0, 0, 0], "Rh from the precursor alone, if its residues can form solids, and its carbon graphite, with no barrier": [0, 0.03, 0.14, 4.9, 40, 83, 120], "still_changing_in_the_last_cycle": "125 °C", "earlier_cycles_that_did_grow_where_the_last_doesn't,_if_ten_or_more": {"100 °C": 15, "125 °C": 48}, "C left in broken ligands by its first dose": [5.3, 17, 17, 17, 17, 17, 16], "at_50_°C_where_the_cycles_give_no_growth": {"left_on_each_nm2": {"CO*": 10, "H*": 1.7, "(Cp)*": 0.063}, "most_limiting_step": "CO* → CO(g), in the dose and purge of RhCp(CO)2. Its barrier on the bare face is 2.06 eV. Made ten times faster both ways, it raises the growth a few cycles later from 0.022 to 0.11, the most of 7 tried that pile up no residue. Over the last 20 of 200 more cycles the mean growth is 0.13 with that haste, and 0.022 without."}}, "RPBE": {"outcomes": {"50 °C": "self-limited growth", "75 to 650 °C": "no growth of Rh, with solid C favoured"}, "°C": [100, 150, 200, 250, 300, 350, 400], "Rh in a cycle": [0.021, 0.059, 0.062, 0.065, 0.054, 0.039, 0.028], "Rh from the precursor alone, with no sink for its carbon": [0, 0.0064, 0, 0, 0, 0, 0], "Rh from the precursor alone, if its residues can form solids, and its carbon graphite, with no barrier": [0.011, 0.028, 0.019, 3.8, 49, 130, 900], "still_changing_in_the_last_cycle": "50 °C", "C left in broken ligands by its first dose": [5.2, 11, 13, 13, 12, 12, 9.6]}, "rev-vdW-DF2, if every adsorbate crowds every other": {"50 to 75 °C": "no growth of Rh, with solid C favoured", "100 °C": "self-limited growth, with solid C favoured", "125 to 250 °C": "no growth of Rh, with solid C favoured", "275 to 575 °C": "self-limited growth, with solid C favoured", "600 to 650 °C": "self-limited growth"}}, "one_simulated_cycle": {"about": "Cycle 5 of rev-vdW-DF2's simulation at 350 °C, on each nm². Only the largest amounts are given.", "doses": [{"dose": "RhCp(CO)2", "gases_given_off_less_taken_up": {"CO(g)": 3.6, "H2(g)": 2.1, "RhCp(CO)2(g)": -1.8, "CpH(g)": 0.26}, "left_after_its_purge": {"C*": 8.0, "CHCCHC*": 1.0, "CCHCHC*": 0.51}}, {"dose": "H2", "gases_given_off_less_taken_up": {"H2(g)": -11, "CH4(g)": 5.5, "C2H4(g)": 0.54, "CpH(g)": 0.19, "CH2CHCCH(g)": 0.012}, "left_after_its_purge": {"C*": 6.5}}]}, "simulated_window_up_to_400_°C": {"rev-vdW-DF2": "100, 175 and 325 to 400 °C", "r²SCAN+rVV10": "125 to 150 and 225 to 400 °C", "optB88-vdW": "75 and 150 °C", "RPBE": "50 °C", "agreement": "All have one, but no temperature is in all of them.", "rev-vdW-DF2, if every adsorbate crowds every other": "none", "what the precursor's own deposition leaves of each window if its carbon can also become graphite with no barrier": {"rev-vdW-DF2": "100 and 175 °C", "r²SCAN+rVV10": "125 to 150 and 225 to 250 °C", "optB88-vdW": "75 and 150 °C", "RPBE": "50 °C"}, "caveat": "Within rev-vdW-DF2's window, a long dose of the precursor by itself favours solid C. It might go on decomposing on that solid, which the model can't show, so a real window may end far lower.", "solids_within_a_cycle": "At 350 °C rev-vdW-DF2 favours solid C after RhCp(CO)2, by 1.06 eV an atom. The model keeps such atoms on top, for another dose to remove, so a real film may be less pure, or that solid.", "self-limited growth, without the window's other conditions": {"rev-vdW-DF2": "100 and 175 to 400 °C", "r²SCAN+rVV10": "125 to 150 and 225 to 400 °C", "optB88-vdW": "75 and 150 to 400 °C", "RPBE": "50 °C"}}}